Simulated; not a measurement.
{"formula": "K3CeBi2Se6", "space_group": "C2/m", "property": "refractive index and optical absorption", "method": {"name": "r²SCAN+rVV10 by independent particles, moved to HSE06's gap, without excitons, local fields, phonons or spin–orbit coupling", "program": "dft", "known_error": "In our test on PbTe, whose gap spin–orbit coupling nearly closes, this method falsely made it a solar cell of 28% efficiency."}, "notes": ["Spin–orbit coupling, which is left out, splits a partly filled f shell, and may change the gap and this spectrum markedly.", "The onsets share the error of HSE06's gap. We have no test on such magnets, and in our tests on 44 magnetic insulators of 3d metals HSE06 missed the measured gap by 0.7 eV on average.", "Coordinates of k are in the reciprocal axes of the conventional cell.", "The remaining notes are on the crystal's structure and ground state.", "r²SCAN leaves the 4f electron of trivalent Ce at the Fermi level, which can make an insulator a metal. A partly filled 4f shell has several states in r²SCAN, and a calculation can end in one that is up to 0.1 eV per atom above the lowest.", "The ground state's two gaps alone don't show whether spin–orbit coupling has inverted the bands.", "With spin–orbit coupling a gap in r²SCAN+rVV10 is usually too narrow, unless the bands are inverted, so it needn't be nearer the real one than the gap without.", "r²SCAN+rVV10 can choose the wrong magnetic order, or give one to a crystal that really has none."], "caution": "Some of these results are doubtful; see the notes after them.", "values": {"refractive_index_at_long_wavelengths": 2.42, "electronic_permittivity": 5.87, "refractive_index_at_589_nm": 2.55, "refractive_index_at_589_nm_by_polarisation": {"perpendicular to the ab plane": 2.4, "along b": 2.62, "along a": 2.62}, "birefringence_at_long_wavelengths": 0.177, "birefringence_at_589_nm": 0.217, "abbe_number": null, "onset_of_direct_absorption_at_1_per_μm_eV": 4.31, "onset_above_band_gap_eV": 1.63, "onset_of_direct_absorption_at_10_per_μm_eV": 4.53, "direct_absorption_at_589_nm_per_μm": 0, "efficiency_of_an_ideal_solar_cell_0.5_μm_thick_by_direct_absorption_percent": 1.2}, "structure": {"cell": {"a": 7.444, "b": 12.894, "c": 7.985, "beta": 108.11}, "sites": [["K", "2a", 0, 0, 0], ["K", "4g", 0, 0.3328, 0], ["Ce", "2d", 0, 0.5, 0.5], ["Bi", "4h", 0, 0.1666, 0.5], ["Se", "4i", 0.2355, 0, 0.7156], ["Se", "8j", 0.2399, 0.3318, 0.7152]], "relaxed_in": "r²SCAN+rVV10", "starting_structure": "a calculated one from the Alexandria database"}, "ground_state": {"method": "r²SCAN+rVV10", "program": "dft", "energy_above_hull_meV_per_atom": 0, "magnetic_order": "ferromagnetic", "kind_of_order_is_decided_in_this_method": false}, "notes_on_the_results": {"notes": ["Spin–orbit coupling takes much of r²SCAN+rVV10's gap, so this spectrum, which lacks it, may be far from the real one.", "Every transition is moved up by 1.75 eV, which makes the least direct gap 2.73 eV, as in HSE06. The band gap in HSE06 is 2.68 eV, and without a phonon or the flip of a spin nothing is absorbed between the two.", "The transition across r²SCAN+rVV10's least direct gap, at the zone-boundary point k = (0, 0, 0.5), is forbidden or nearly so: its Kane energy 2|p|²/m is under 0.01 eV. The first transition at that point whose mean Kane energy is 1 eV or more lies 1.85 eV higher.", "Direct absorption that is under 1 per μm, but can still matter in a thick piece, begins at the least direct gap of 2.73 eV.", "The polarisations' onsets lie close together: their spread, from where one reaches 1 per μm to where all do, is 0.04 eV.", "Up to 10 eV, the mean ε₂, smoothed by 0.1 eV, has peaks of 18 at 5.3 eV and 6.9 at 8.3 eV.", "The mean index rises by 0.0991 from 656 to 486 nm, for an Abbe number of 15.6, which doesn't count, since the crystal absorbs at or near those wavelengths.", "The mean indices, the absorption, its onsets and the efficiency are from n and k averaged over the three principal polarisations, whose permittivities are the eigenvalues of the complex tensor. The electronic permittivity is the mean of those eigenvalues in the static limit, and so needn't be the mean index squared.", "Sunlight (AM1.5G) offers 4.2 mA/cm² above the band gap of 2.68 eV, of which a film 500 nm thick on a mirror, with no reflection at its front, absorbs 0.6. With only the radiative loss of a perfect absorber with that gap, a film's efficiency would be 1.2%. That is as uncertain as the absorption near the edge.", "The shift exceeds the gap that it corrects, so the strength of the absorption near the edge is uncertain. Where that absorption is strong, the index is uncertain too, even at long wavelengths. A first run for the spectrum, which isn't listed, settled in another electronic state. It was repeated from the ground state's saved density, and its time includes finding that density again. That density is from an SCF without the optical output, with a smearing of 0.05 eV, starting moments of up to 1.02 μB (the ground state's reach 1.02) and the setting mixing: {negative_modes: turned}, algorithm: direct_min. The listed iterations are the optical run's alone. In a magnet one shift for all transitions is crude, and those within an ion's own shell, which colour many such crystals, are missing. With Bi, spin–orbit coupling could lower the edge by anything from almost nothing to about 1.2 eV, and no value from this spectrum is corrected for that. If p, d or f levels of Bi form a band edge, spin–orbit coupling mixes them, which can brighten a weak or forbidden transition, though not one that parity forbids. r²SCAN+rVV10 misplaces the f levels of Ce, so the transitions from or to them are unreliable.", "The remaining notes are on the crystal's structure and ground state.", "The magnetic order is undecided, since the states that were compared may fill their orbitals differently.", "Beside the open 4f shell of trivalent Ce, the gap in r²SCAN+rVV10 usually opens at the 4f levels, and one of this size was typically a third of HSE06's in our tests."]}, "run_times": {"this_property": ["HSE06 single point with band energies (12 atoms, 3×3×3 k-mesh, bands at 6 k-points, spin-polarised): 24 min on 16 vCPUs (Intel Xeon).", "r²SCAN+rVV10 single point with independent-particle optics, 2 runs (12 atoms, 5×5×5 k-mesh, spin-polarised): 8.2 min (1 k-point for the optics, 32 empty bands) and 57 min (76 empty bands, k·p interpolation between the k-points) on 16 vCPUs (Intel Xeon).", "Together these used 24 vCPU-hours."]}}